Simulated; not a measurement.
{"formula": "ZrRe2", "space_group": "P6_3/mmc", "property": "electron–phonon coupling and superconductivity", "method": {"name": "Harmonic phonons and their coupling to the electrons by linear response in r²SCAN, without spin–orbit coupling, and then the isotropic Eliashberg equations, with an assumed μ* of 0.13, the conventional value (arXiv:cond-mat/9604124), which we take at the phonons' root mean square energy", "program": "dft", "known_error": "In our tests on 39 superconductors it gave 0.3 to 5.5 times the measured transition temperature, and typically 1.3 times, on 20 its λ was typically 1.5 times the value inferred from experiment, and a few metals that hardly superconduct, or don't, got transitions of up to 12 K."}, "notes": ["The mesh of phonons stands for a supercell 16 Å wide. The electrons' smearing of 0.4 eV, with which the phonons were calculated, can hide a weak charge-density wave. For the sums over the Fermi surface, the phonons and their coupling were interpolated onto a much denser mesh.", "Spin–orbit coupling is left out, which may matter with Re.", "Our own script gets the gap at 0 K, which is Δ and not 2Δ, from the isotropic transition by Mitrović's fit, the coherence length from that gap, and the penetration depth from λ and the plasma energy, as means over directions for a crystal without defects."], "caution": "Some of these results are doubtful; see the notes after them.", "values": {"electron_phonon_coupling_lambda": 0.96, "lambda_by_the_element_that_moves": {"Zr": 0.25, "Re": 0.71}, "three_lowest_branches_share_of_lambda_percent": 14, "most_strongly_coupled_share_of_the_zone_that_gives_half_of_lambda_percent": 47, "superconducting_temperature_K": 8.9, "superconducting_temperature_at_other_mu_star_K": {"0.10": 11, "0.16": 7.2}, "superconducting_temperature_anisotropic_K": 8.8, "superconducting_temperature_by_mcmillans_formula_K": 9.0, "superconducting_temperature_by_allen_and_dynes_formula_K": 9.4, "superconducting_gap_meV": 1.5, "gap_spread_percent": 25, "london_penetration_depth_nm": 66, "coherence_length_nm": 29, "sommerfeld_coefficient_with_phonon_enhancement_mJ_per_K2_per_mol_of_formula_units": 10, "states_of_both_spins_at_fermi_level_per_eV_per_atom": 0.73, "plasma_energy_eV": 4.2, "root_mean_square_fermi_speed_1e6_m_per_s": 0.4, "coupling_weighted_logarithmic_mean_phonon_energy_meV": 14, "coupling_weighted_root_mean_square_phonon_energy_meV": 15, "lambda_times_mean_square_phonon_energy_meV2": 230, "phonon_energy_below_which_half_of_lambda_lies_meV": 14, "highest_phonon_energy_meV": 30}, "measured": ["The measured electron–phonon coupling is 0.7, by McMillan's formula from the critical temperature, from the heat capacity, on a polycrystal (Mandal et al., arXiv:2409.10941, 2024).", "The measured superconducting critical temperature is 6.46 K, from the heat capacity, on a polycrystal (Mandal et al., arXiv:2409.10941, 2024).", "The measured Sommerfeld coefficient is 12.9 mJ/K² per mole of formula units, at low temperatures, from the heat capacity, on a polycrystal (Mandal et al., arXiv:2409.10941, 2024).", "The coupling isn't measured directly. It is fitted to a tunnelling spectrum, or worked out from the critical temperature with an assumed Coulomb repulsion.", "A measured coefficient includes the enhancement of the electrons' mass by phonons and by spin fluctuations.", "Measured: Sommerfeld coefficient 4.3 mJ/(K² mol of atoms) (at low temperatures, from the heat capacity, on a polycrystal).", "Measured: electron–phonon coupling constant 0.7 (hexagonal MgZn2-type C14 Laves phase, ceramic, by McMillan's formula, specific heat with McMillan formula).", "Measured: superconducting temperature 5.9 K (C14)."], "structure": {"cell": {"a": 5.274, "c": 8.651}, "sites": [["Zr", "4f", "1/3", "2/3", 0.0621], ["Re", "2a", 0, 0, 0], ["Re", "6h", 0.8286, 0.6572, 0.25]], "relaxed_in": "r²SCAN", "starting_structure": "a calculated one from the Materials Project"}, "ground_state": {"method": "r²SCAN", "program": "dft", "energy_above_hull_meV_per_atom": 0, "magnetic_order": "none"}, "notes_on_the_results": {"notes": ["The anisotropic transition temperature is from equations that let the gap vary over the Fermi surface, and follow the density of states away from the Fermi level. At a quarter of that temperature, the middle 90% of the states at the Fermi level have gaps of 1.27 to 1.63 meV, a spread of 25% of their mean.", "With an eighth of the points on the mesh for the Fermi surface, λ comes out within 1%, and the transition within 0.1 K. The full mesh's density of states is within 3% of the converged one. The phonons' own mesh wasn't refined. At q = (0.5, 0, 0) and q = (0.5, 0, 0.5) in the reciprocal axes of the cell that is given, where a distortion would double the primitive cell, the phonons are merely interpolated, so an instability there could be missed."]}, "run_times": {"this_property": ["r²SCAN single point, 2 runs (12 atoms): 11 s (75 k-points) and 40 s (600 k-points) on 4 vCPUs (Intel Xeon).", "r²SCAN relaxation, 2 runs (12 atoms, 4 steps): 13 s (600 k-points) and 14 s (245 k-points) on 16 vCPUs (Intel Xeon).", "r²SCAN DFPT electron–phonon coupling with its ground state, Boltzmann resistivity and Eliashberg equations (12 atoms, 144 k-points, 18-point q-mesh, 3,888-point fine k- and q-mesh): 28 min on 60 vCPUs (Intel Xeon).", "Together these used 28 vCPU-hours."]}}